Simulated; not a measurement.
{"formula": "CuGaO2", "space_group": "R-3m", "property": "point defect", "of": {"defect": "Ga on Cu's site"}, "method": {"name": "r²SCAN supercell at one k-point, searched from several starting structures in PBEsol, relaxed in VASP, given its energies by single points in our DFT code, corrected for its size, and set against HSE06's band edges", "program": "VASP 6.6.1 for the supercells' structures, with our DFT code for their energies, our DFT code for the band edges and the permittivity, and pydefect 0.10.1 for the correction", "known_error": "This sort of defect wasn't checked systematically, but donors' levels deeper than 0.1 eV were 0.4 eV from measured ones on average, and anion vacancies' 0.6 eV; formation energies were 0.5 eV off for Schottky and Frenkel pairs, nearly all in halides, and a like calculation of neutral oxygen vacancies was 0.8 eV off. All those tests but the oxygen vacancies' had VASP's energies for the supercells, and not our DFT code's. The cells weren't relaxed again in our DFT code, which would usually change the energies only slightly. A capture's relaxation and emission peak are more sensitive to that."}, "notes": ["Charges from +2 to 0 were calculated, in a supercell of 80 atoms whose images lie 10.3 Å apart. There, at one mean-value k-point, away from Γ, VASP relaxed seven defect structures with PBEsol, and then, with r²SCAN, the best at each charge that the defect held. A relaxation stops, often at its first step in the second functional, once it is predicted to gain under 4 meV more in the first or 8 meV in the second, and that gain is counted. One that runs out of steps may have up to 50 meV left. The size correction (after Kumagai and Oba) uses a static permittivity of 6.9 to 11.3 by axis.", "O₂ is taken as no richer than at 1000 K and 1 bar, and all else is at 0 K.", "The remaining notes are on the crystal's structure and ground state.", "r²SCAN puts Cu's and Ag's filled d levels too high, so such a compound's gap is typically 0.8 to 1.5 eV too narrow, and can close."], "caution": "Some of these results are doubtful; see the notes after them.", "structure": {"cell": {"a": 2.966, "c": 17.149}, "sites": [["Cu", "3a", 0, 0, 0], ["Ga", "3b", 0, 0, 0.5], ["O", "6c", 0, 0, 0.1079]], "relaxed_in": "r²SCAN", "starting_structure": "a calculated one from the Materials Project"}, "values": {"host_band_gap_eV": 2.45, "stable_charges": [2, 1, 0], "further_charges_may_be_stable": true, "transition_levels": [{"charges": "+2/+1", "above_valence_band_eV": 0.64, "below_conduction_band_eV": 1.81}, {"charges": "+1/0", "above_valence_band_eV": 1.3, "below_conduction_band_eV": 1.15}], "formation_energy_with_fermi_level_at_valence_band_top_eV": {"+2": 1.18, "+1": 1.82, "0": 3.12}, "formation_energy_with_fermi_level_in_mid_gap_eV": 3.04, "growth_for_these_energies": {"favours_the_defect": "most", "chemical_potentials_from_elements_at_0_K_eV": {"Ga": -2.76, "Cu": 0.0}, "in_equilibrium_with": ["elemental Cu", "solid Ga₂O₃ from the Materials Project"]}, "opposite_growth": {"chemical_potentials_from_elements_at_0_K_eV": {"Ga": -2.95, "Cu": 0.0}, "in_equilibrium_with": ["solid CuO from the Materials Project"], "adds_to_formation_energy_eV": 0.2}, "unpaired_electrons": {"+2": 0, "+1": 1, "0": 0}, "capture_of_a_carrier": {"charge_before": 0, "captures": "hole", "zero_phonon_line_eV": 1.3, "relaxation_energy_eV": 0.33, "mean_phonon_energy_meV": 59, "huang_rhys_factor": null, "classical_barrier_to_nonradiative_capture_eV": null, "emission_peak_if_radiative_eV": 0.97, "emission_width_at_300_K_eV": 0.36}}, "ground_state": {"method": "r²SCAN", "program": "our DFT code", "energy_above_hull_meV_per_atom": 0, "magnetic_order": "none"}, "notes_on_the_results": {"notes": ["Aligned by the mean electrostatic potential, HSE06's valence-band top lies 0.83 eV below r²SCAN's, and its conduction-band bottom 0.31 eV above r²SCAN's, whose gap is 1.31 eV with the supercell's settings. Unless it is said below, a deep level stays put while those edges move, so its depth changes by that edge's shift.", "The formation energies and levels are from single points in our DFT code with r²SCAN, at the same k-point, on the structures that VASP relaxed: the perfect cell's and the defect's at charges of +2, +1 and 0. The elements' energies are our DFT code's too, as the chemical potentials are. The structures, the spins, the orbitals that decide which states count and the relaxation that follows a capture are VASP's. So are r²SCAN's own gap and band edges above.", "At a charge of +2, it has 2 O at 1.86 Å, where Cu had 2 O at 1.85 Å, and lies 0.6 Å off the site. At a charge of +1, with one unpaired electron and 54% of the atoms' spin on two Cu and one Ga, it has 2 O at 1.93 Å, where Cu had 2 O at 1.85 Å, and lies 0.7 Å off the site. At a charge of 0, it has 2 O at 2.02 Å and 1 Cu at 2.46 Å, where Cu had 2 O at 1.85 Å, and lies 0.6 Å off the site.", "At a charge of 0 the defect can capture a hole from the valence-band top, which frees 1.30 eV. The atoms then move, by 1.0 amu^½ Å in mass-weighted distance, and give 0.33 eV to phonons, so the emission peaks at 0.97 eV. Of that relaxation, 0.15 eV is the correction for the cell's size, mostly for the ions' polarisation beyond it. The motion and its forces are only those within the cell. By the forces that set off that motion, the phonons' mean energy is 59 meV. That makes the band 0.33 eV wide at half its height in the cold, and 0.36 eV at 300 K. The classical barrier to capture and the Huang–Rhys factor are too sensitive to the small forces that were left on the initial structure to be given. Any error in HSE06's gap passes into these energies. Stiff modes rule the phonons' mean energy, so a Huang–Rhys factor made from it would be a lower bound. In our tests in GaN, this method's emission peaks were 0.15 to 0.9 eV too low.", "No run was made at a negative charge, since the search stops where PBEsol shows no level of the defect's own for more electrons, so such a state isn't ruled out.", "The level (+2/+1) lies inside r²SCAN's own valence band, and would leave the gap if it moved with that edge to HSE06's. Only the nearest neighbours are listed, so longer bonds may be left out. HSE06 often makes so wide a gap too narrow, by a few tenths of an eV or, in the widest, by over 2 eV, so levels may lie further from one edge or both than is given, and one just inside the true gap may be missed. The edges' error also passes into the formation energies of charged states, and of those with a shallow or localised carrier."]}, "run_times": {"this_property": ["Our DFT code, r²SCAN single point, 5 runs: from 2 s (4 atoms, 256 k-points) to 50 s (80 atoms, 1 k-point, spin-polarised, charged cell) on 4 vCPUs, summing to 2.0 min.", "Our DFT code, HSE06 single point with band energies (4 atoms, 432 k-points, bands at 2 k-points): 19 s on 16 vCPUs (AMD EPYC).", "Our DFT code, r²SCAN single point with band energies (4 atoms, 400 k-points, bands at 4 k-points): 3 s on 4 vCPUs (AMD EPYC).", "Our DFT code, r²SCAN DFPT Γ-point phonons, permittivity and Born charges with their ground state (4 atoms, 432 k-points, further k-points of its own for the field's response): 21 s on 4 vCPUs (AMD EPYC).", "pydefect, finite-size charge corrections, 8 runs: 3 to 4 s each on 4 vCPUs (AMD EPYC), summing to 26 s.", "Its runs, timed or not, include those on the perfect crystal, and any on an element, but not those behind its hull of competing phases."]}}